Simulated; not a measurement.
{"formula": "Cu3O2(BO3)", "space_group": "P2_1/c", "property": "refractive index and optical absorption", "method": {"name": "r²SCAN by independent particles, moved to HSE06's gap, without excitons, local fields, phonons or spin–orbit coupling", "program": "dft", "known_error": "We have no test on magnets, and in our tests on 54 other crystals with direct gaps over 1.2 eV, it missed the refractive index measured below the gap by 3% on average."}, "notes": ["HSE06 can hold up moments and open a false gap in a compound of more than divalent copper that is really a metal.", "The onsets share the error of HSE06's gap. In our tests on nine magnetic oxides of copper, HSE06's gap was always wider than the measured one, by 1.4 eV on average.", "The remaining notes are on the crystal's structure and ground state.", "r²SCAN can choose the wrong magnetic order, or give one to a crystal that really has none."], "caution": "Some of these results are doubtful; see the notes after them.", "values": {"refractive_index_at_long_wavelengths": 3.27, "electronic_permittivity": 10.7, "refractive_index_at_589_nm": 2.19, "refractive_index_at_589_nm_by_polarisation": {"at 23° from a": 1.87, "along b": 1.63, "at 20° from c": 3.16}, "birefringence_at_long_wavelengths": 1.151, "birefringence_at_589_nm": 1.521, "abbe_number": null, "onset_of_direct_absorption_at_1_per_μm_eV": 1.15, "onset_above_band_gap_eV": 0.02, "onset_of_direct_absorption_at_10_per_μm_eV": 1.19, "direct_absorption_at_589_nm_per_μm": 42, "efficiency_of_an_ideal_solar_cell_0.5_μm_thick_by_direct_absorption_percent": 32.5}, "structure": {"cell": {"a": 3.261, "b": 9.351, "c": 11.868, "beta": 93.62}, "sites": [["Cu", "2a", 0, 0, 0], ["Cu", "2d", 0.5, 0, 0.5], ["Cu", "4e", 0.0924, 0.0218, 0.2755], ["Cu", "4e", 0.3936, 0.7325, 0.6231], ["B", "4e", 0.3557, 0.7373, 0.3702], ["O", "4e", 0.013, 0.5831, 0.6434], ["O", "4e", 0.2065, 0.128, 0.4116], ["O", "4e", 0.307, 0.6725, 0.2671], ["O", "4e", 0.3368, 0.6587, 0.4672], ["O", "4e", 0.4408, 0.618, 0.872]], "relaxed_in": "r²SCAN", "starting_structure": "a calculated one from the Materials Project"}, "ground_state": {"method": "r²SCAN", "program": "dft", "energy_above_hull_meV_per_atom": 24, "magnetic_order": "antiferromagnetic"}, "notes_on_the_results": {"notes": ["Every transition is moved up by 0.91 eV, which makes the least direct gap 1.15 eV, as in HSE06. The band gap in HSE06 is 1.13 eV, and without phonons nothing is absorbed between the two.", "The transition across r²SCAN's least direct gap, at Γ, is weak: its Kane energy 2|p|²/m is 0.08 eV, as a mean over polarisations. No transition at that point up to 3.0 eV higher has a mean Kane energy of 1 eV. But absorption is strong just above that gap, so the transition across the least direct gap doesn't describe the edge.", "The polarisations' onsets lie close together: their spread, from where one reaches 1 per μm to where all do, is 0.08 eV.", "Up to 8 eV, the mean ε₂, smoothed, has a peak of 16 at 1.7 eV.", "Light of 589 nm lies above the direct gap, so the index there is the real part of a complex one, which we haven't tested and which can change fast with the wavelength. The mean index doesn't rise from 656 nm to 486, where it is 2.65 and 2.32, so it has no Abbe number.", "Sunlight (AM1.5G) offers 43.5 mA/cm² above the band gap of 1.13 eV, of which a film 500 nm thick on a mirror, with no reflection at its front, absorbs 42.4. With only the radiative loss of a perfect absorber with that gap, a film's efficiency would be 32.5%. That is as uncertain as the absorption near the edge.", "The shift exceeds the gap that it corrects, so the strength of the absorption near the edge is uncertain. Where that absorption is strong, the index is uncertain too, even at long wavelengths. In a magnet one shift for all transitions is crude, and those within an ion's own shell, which colour many such crystals, are missing. Local fields, which are strong in a molecule or a molecular ion, would lower the index most along its bonds, and can halve the birefringence.", "The remaining notes are on the crystal's structure and ground state.", "Without a U, the gap in r²SCAN of a compound with moments on an open d shell can be several times too narrow."]}, "run_times": {"this_property": ["HSE06 single point with band energies (36 atoms, 24 k-points, bands at 8 k-points, spin-polarised): 2.6 min on 32 vCPUs (AMD EPYC).", "r²SCAN single point with independent-particle optics, 2 runs (36 atoms, 108 k-points, spin-polarised): 3.7 min (1 k-point for the optics, 40 empty bands) and 72 min (88 empty bands) on 16 vCPUs (AMD EPYC).", "Together these used 22 vCPU-hours."]}}